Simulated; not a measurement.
{"title": "Diffusion of Na through Ag, by vacancies", "series": ["Guests in Ag, on the host's site", "Na in elemental metals, on the host's site"], "method": "Plane-wave PAW DFT in our DFT code, in a neutral periodic cell of the ideal crystal, of fixed size, at 0 K, with no zero-point energy or spin–orbit coupling. The learned potential PET-MAD-S 1.6 proposed starting structures, and gives none of the values. r²SCAN relaxed them with quicker settings: a 2×2×2 k-mesh, a smearing of 0.2 eV, coarser grids, larger cores for a host's late metals, and plane waves that fade out around 390 eV. r²SCAN's energies are single points at those structures, on a 6×6×6 mesh (interpolated from a coarser one) with that cutoff at 450 eV and a search for lower electronic and magnetic states, and are extrapolated from a smearing of 0.1 eV to none. PBEsol, RPBE and optB86b-vdW gave single points on the coarse mesh, with spin only where r²SCAN has moments and with those structures stretched to each one's own lattice, and take r²SCAN's correction for the mesh.", "search": "The potential found 3 forms and tried 18 paths between them. r²SCAN then made 4 relaxations, screened the saddles that could matter by single points, and made 4 climbing-image elastic bands, from bent starts. No saddle's vibrations were calculated. The search allows one vacancy, within 5.3 Å of the guest, and at most one host atom on a wrong site, so it leaves out clusters of vacancies. This is diffusion through the perfect lattice, while in a real film grain boundaries are often much faster.", "definitions": "The migration barrier is the highest saddle of the lowest path found on which the guest can travel without end, over the defect's lowest form. The pair has to travel as a whole, so the vacancy must also get round the guest, or leave it and come back. A binding energy is positive where the two attract. The activation energies are the highest saddle over the lone guest on its site, with and without the cost of making the vacancy, and hold at low temperature while few guests are paired. But where a vacancy costs less than the binding energy, most guests on these sites are paired in equilibrium, so the one with equilibrium vacancies counts from the pair, and equals the migration barrier. Clusters aren't allowed for. A guest that prefers another sort of site has to pay that difference too. A removed host atom joins the host. A relaxation volume is by how much the defect would swell a free crystal, and directions are on the conventional cell's three axes.", "known_errors": "Against measurements, the main method's activation energies were 7% off on average (0.23 eV, and at worst 32% too low, for Pt in Pt) for self-diffusion in 9 metals, and 6% off on average (0.22 eV, and at worst 17% too high, for Al in Zr) for 14 solutes in Ni, W, Ti and Zr. Differences between guests in one host were off by 0.28 eV, which is 74% of their mean size, and 10 of the 11 over 0.3 eV had the right sign. That misses our mark for the differences. The barrier wasn't checked apart from the other terms. In tests, a final mesh 1.6 times as dense moved 9 barriers by 0.01 eV on average (0.4% of their size, and 0.03 eV at most), and 21 vacancies' formation energies by 0.03 eV on average (1.4% of their size, and 0.13 eV at most). Cells of twice the size moved 14 barriers by 0.09 eV on average (3.0% of their size, and 0.39 eV at most), and 12 vacancies' formation energies by 0.07 eV on average (2.3% of their size, and 0.29 eV at most). VASP in our DFT code's place moved 7 barriers by 0.01 eV on average (0.3% of their size, and 0.02 eV at most), and 4 vacancies' formation energies by 0.01 eV on average (0.3% of their size, and 0.02 eV at most). The search can miss a lower path or form. Of 53 routes that a test searched again, twice as hard and with other potentials, 4 ended with a saddle or a resting form over 0.1 eV lower, and 2 with one that much higher, by up to 23% of the barrier. Binding energies are less sure in proportion. The denser mesh moved 7 of them by 0.03 eV on average (9% of their size, and 0.06 eV at most), and the larger cells moved 10 by 0.04 eV (10%, and 0.14 eV at most).", "host": {"name": "Ag", "structure": "face-centred cubic", "space_group": "Fm-3m (225)", "r²SCAN lattice constants, Å": [4.105, 4.105, 4.105], "r²SCAN bulk modulus, GPa": 104, "supercell": "108 sites, at least 12.31 Å from their images"}, "values": {"migration barrier, eV": {"r²SCAN": 0.58, "PBEsol": 0.68, "RPBE": 0.51, "optB86b-vdW": 0.62}, "vacancy's formation energy, eV": {"r²SCAN": 0.84, "PBEsol": 0.99, "RPBE": 0.64, "optB86b-vdW": 0.95}, "activation energy with equilibrium vacancies, eV": {"r²SCAN": 1.33, "PBEsol": 1.55, "RPBE": 1.06, "optB86b-vdW": 1.47}, "binding energy of the lowest pair, eV": {"r²SCAN": 0.09, "PBEsol": 0.12, "RPBE": 0.09, "optB86b-vdW": 0.1}, "activation energy at a fixed concentration of vacancies, eV": {"r²SCAN": 0.49, "PBEsol": 0.56, "RPBE": 0.42, "optB86b-vdW": 0.52}, "r²SCAN binding energy of a pair 5.03 Å apart, eV": 0.01, "the path's highest hop that moves the guest": {"in which": "the guest moves 2.37 Å", "its top over the lowest pair, eV": {"r²SCAN": 0.2, "PBEsol": 0.23, "RPBE": 0.19, "optB86b-vdW": 0.23}}, "directions": "That barrier is for travel in all three dimensions.", "agreement": "r²SCAN, PBEsol, RPBE and optB86b-vdW put the migration barrier from 0.51 to 0.68 eV, a spread of 29% of r²SCAN's value."}, "rates": {"about": "Each is log₁₀ of a rate in s⁻¹, as ν exp(−E/kT) with that functional's energy. ν is 1.8 THz, the frequency in a sine-shaped well of the limiting hop's r²SCAN height, length and mass. That leaves out the entropy and the number of equivalent hops, which can add two or more decades, and an error of 0.1 eV is 0.75 decades at 400 °C.", "one pair's passages over the highest saddle": {"100 °C": {"r²SCAN": 4.4, "PBEsol": 3.0, "RPBE": 5.4, "optB86b-vdW": 3.9}, "400 °C": {"r²SCAN": 7.9, "PBEsol": 7.1, "RPBE": 8.5, "optB86b-vdW": 7.6}, "800 °C": {"r²SCAN": 9.5, "PBEsol": 9.0, "RPBE": 9.9, "optB86b-vdW": 9.3}}, "one guest atom's, with equilibrium vacancies": {"100 °C": {"r²SCAN": -5.7, "PBEsol": -8.7, "RPBE": -2.0, "optB86b-vdW": -7.5}, "400 °C": {"r²SCAN": 2.3, "PBEsol": 0.6, "RPBE": 4.3, "optB86b-vdW": 1.3}, "800 °C": {"r²SCAN": 6.0, "PBEsol": 5.0, "RPBE": 7.3, "optB86b-vdW": 5.4}}}, "the lowest form, in r²SCAN": {"form": "The guest is on a site of Ag, 0.27 Å from its centre. Empty site: Ag (2.6 Å from the guest).", "guest's nearest atoms' distances, Å": {"Ag": [2.87, 2.87, 2.87, 2.87, 2.93, 2.93, 3.04, 3.04, 3.04, 3.04, 3.14]}, "guest's Bader charge, e": 0.78, "guest's Bader volume, Å³": 8.4, "guest's moment, μB": 0.0, "relaxation volume, Å³": -1.1, "atoms around the guest (x y z from it, Å)": "Ag -1.91 0.19 2.13; Ag 0.19 -1.91 2.13; Ag -1.91 0.19 -2.13; Ag 0.19 -1.91 -2.13; Ag -1.89 2.25 0.00; Ag 2.25 -1.89 0.00; Ag 0.17 2.23 2.06; Ag 2.23 0.17 2.06; Ag 0.17 2.23 -2.06; Ag 2.23 0.17 -2.06; Ag 2.22 2.22 0.00"}, "the highest saddle, in r²SCAN": {"on a hop in which": "an atom of Ag moves 2.8 Å", "that atom's nearest atoms' distances, Å": {"Ag": [2.68, 2.68, 2.69, 2.69, 3.11, 3.13, 3.13, 3.17]}, "guest's nearest atoms' distances, Å": {"Ag": [2.86, 2.86, 2.88, 2.88, 2.94, 2.95, 3.02, 3.03, 3.04, 3.05, 3.11, 3.6]}, "guest's Bader charge, e": 0.78, "guest's Bader volume, Å³": 8.3, "guest's moment, μB": 0.0, "relaxation volume, Å³": 1.9, "atoms around the guest (x y z from it, Å)": "Ag -1.96 0.11 2.08; Ag 0.17 -1.91 -2.12; Ag 0.33 -1.89 2.15; Ag -1.95 0.17 -2.12; Ag 2.26 -1.88 -0.03; Ag -1.93 2.23 0.00; Ag 0.12 2.22 2.04; Ag 2.19 0.18 -2.08; Ag 0.12 2.23 -2.06; Ag 2.24 0.21 2.06; Ag 2.17 2.23 -0.02"}, "path": {"about": "Energies here are r²SCAN's with the quicker settings, over form A, which is the lowest with the final ones. These hops can be repeated without end, and each round advances the guest by 1.45 Å along [0 1 -1] on average.", "forms": {"A": {"energy, eV": 0.0, "form": "The guest is on a site of Ag, 0.27 Å from its centre. Empty site: Ag (2.6 Å from the guest)."}, "B": {"energy, eV": 0.09, "form": "The guest is on a site of Ag, 0.01 Å from its centre. Empty site: Ag (5.0 Å from the guest)."}}, "hops": [{"from": "A", "to": "B", "in which": "an atom of Ag moves 2.8 Å", "top, eV": 0.55}, {"from": "B", "to": "A", "in which": "an atom of Ag moves 2.8 Å", "top, eV": 0.55}, {"from": "A", "to": "A", "in which": "the guest moves 2.37 Å", "top, eV": 0.2}]}, "run_times": ["r²SCAN relaxation of the perfect supercell, in our DFT code (108 atoms): 87 s on 16 vCPUs (AMD EPYC).", "r²SCAN single points at the full cutoff, on the fine mesh with a search for lower electronic states, and on the coarse mesh, in our DFT code, 8 runs (107 to 108 atoms): 39 to 51 s each on one H100.", "single points in PBEsol, RPBE, optB86b-vdW, in our DFT code, 4 runs (107 to 108 atoms): 11 to 32 s each on one H100.", "relaxations of a reference crystal or molecule in each functional, in our DFT code, 4 runs (1 to 2 atoms): 10 to 16 s each on 8 vCPUs (AMD EPYC, Intel Xeon).", "a search for forms and paths with the learned potential PET-MAD-S 1.6, which only proposes structures (107 atoms): 277 s on 8 vCPUs (Intel Xeon).", "a stretch of the search for the lowest path, which is many r²SCAN relaxations and elastic bands, in our DFT code (107 atoms): 80 s on one H100.", "a search for single sites' forms with the learned potential PET-MAD-S 1.6, which only proposes structures, 2 runs (107 to 108 atoms): 96 to 145 s each on 4 vCPUs (AMD EPYC, Intel Xeon).", "r²SCAN relaxations of one site, in our DFT code, 2 runs (107 to 108 atoms): 76 to 123 s each on 8 vCPUs (AMD EPYC, Intel Xeon 6975P-C)."]}